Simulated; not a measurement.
{"formula": "Ti3MnPd4", "space_group": "P4/mmm", "property": "magnetic moments under pressure", "method": {"name": "r²SCAN, from cells of slightly less and more volume with the shape and atoms relaxed, at 0 K", "program": "dft", "known_error": "In our tests of r²SCAN on three strongly magnetic metals, the net moment's fall with pressure was within 12% of the measured one in two of them, but three times too small in YFe₂, and in 29 crystals whose d ln m/d ln V was 1 or more, another meta-GGA found no magnetic order in half, and typically differed by a factor of two in the rest."}, "notes": ["The remaining notes are on the crystal's structure and ground state.", "r²SCAN can give a metal moments that are too large, or that the real one lacks, and can choose the wrong order."], "caution": "Some of these results are doubtful; see the notes after them.", "structure": {"cell": {"a": 3.233, "c": 11.695}, "sites": [["Ti", "1a", 0, 0, 0], ["Ti", "2h", 0.5, 0.5, 0.3676], ["Mn", "1b", 0, 0, 0.5], ["Pd", "2g", 0, 0, 0.2596], ["Pd", "2h", 0.5, 0.5, 0.1175]], "relaxed_in": "r²SCAN", "starting_structure": "a calculated one, made by putting other elements into a structure from the Materials Project or the Crystallography Open Database and relaxing it with the learned potential PET-OMat"}, "values": {"log_moment_slope_with_log_volume": 1.7, "hydrostatic_bulk_modulus_GPa": 131}, "ground_state": {"method": "r²SCAN", "program": "dft", "energy_above_hull_meV_per_atom": 38, "magnetic_order": "ferrimagnetic", "kind_of_order_is_decided_in_this_method": false}, "notes_on_the_results": {"notes": ["With 2% less and more volume (steps of 0.02 in ln V), and the shape and atoms relaxed, in the same magnetic order, the pressure changes by +2.61 and −2.64 GPa, which is a bulk modulus of 131 GPa. Each 1% of volume changes a by 0.36% and c by 0.28%.", "The integral of the spin density's size, which is 0.63 μB per atom, changes by −4.17% when squeezed and by +2.63% when stretched, so d ln m/d ln V is 1.70. The net moment changes by −0.260 and +0.155 μB per formula unit.", "In this method a strain lowers the structure's energy, so it is mechanically unstable, and these results are for it with its symmetry kept.", "The remaining notes are on the crystal's structure and ground state.", "The magnetic order is undecided, since the lowest states are too close to rank with confidence."]}, "run_times": {"this_property": ["r²SCAN relaxation in a fixed cell, 7 runs (8 atoms, 726 k-points, spin-polarised): from 13 s (3 steps) to 34 s (4 steps) on 16 vCPUs (AMD EPYC), summing to 2.8 min."]}}